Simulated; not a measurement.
{"formula": "NiSn(BO3)2", "space_group": "R-3", "property": "orbital make-up of the electronic states", "method": {"name": "r²SCAN+U (U = 2.4 eV on Ni), with Löwdin's projections of the states", "program": "our DFT code", "known_error": "In our tests on eleven compounds of Cr to Ni, VASP's U, which acts on other orbitals than our DFT code's, gave the d states 1 to 9 points more of the valence edge, in one made the lowest empty state another band's, and moved the d states' centre up by up to 0.4 eV and the anion's p down by up to 0.6 in the five where those were compared, while another choice of orbitals often changes a share by 10 to 60% of itself."}, "notes": ["Our DFT code projects the states on free atoms' orbitals, made orthogonal by Löwdin's method, and our own script averages over energy, so counts and shares are approximate.", "A shell's centre is the mean energy of the middle 80% of its filled states, over all its element's atoms, and its marks are the means around their 10% and 90% points. Its count includes its share of the bonds, so a formally empty shell has one too.", "What a shell has below the lowest energy that is counted, as in the 2s bands of N, O and F, is left out, so its count can be short.", "Energies are from the valence-band top, and states are counted down to −12 eV, or −17 for Sn 5s. A shell may have gaps between its marks, so its centre is a mean and needn't be a level. Weight in a distant band can pull a mark far out, and the centre too.", "The U lowers the filled states of the shell that it acts on and raises the empty ones, so these figures depend on its size.", "The shares of the highest filled and the lowest empty state are means over any states that are degenerate with them. Those within 0.3 eV can differ, since a flatter band nearby can outweigh that state.", "The rest of the states lies in shells that aren't named, such as most elements' outer s, or in no orbital, as between the atoms. At the lowest empty state it is so large that the named shells are a poor description. Most metals' empty p shells aren't projected on, so their neighbours' counts and shares take in part of that weight.", "These states are calculated without spin–orbit coupling, which would split Sn 5p.", "The remaining notes are on the crystal's structure and ground state.", "In our tests on oxides of divalent Mn or Ni, the gap in r²SCAN with a U was mostly too narrow, by up to 1.8 eV.", "r²SCAN+U can choose the wrong magnetic order, or give one to a crystal that really has none."], "caution": "The crystal's structure or ground state is in some doubt; see the notes after the results.", "structure": {"cell": {"a": 4.707, "c": 14.809}, "sites": [["Ni", "3a", 0, 0, 0], ["Sn", "3b", 0, 0, 0.5], ["B", "6c", 0, 0, 0.2495], ["O", "18f", -0.0016, 0.2915, 0.7509]], "relaxed_in": "r²SCAN+U (U = 2.4 eV on Ni)", "starting_structure": "a calculated one from the Open Quantum Materials Database"}, "values": {"filled_shells": {"Ni 3d": {"electrons_per_atom": 8.2, "centre_eV": -2.24, "lower_mark_eV": -5.0, "upper_mark_eV": -0.7}, "Sn 5s": {"electrons_per_atom": 0.7, "centre_eV": -7.54, "lower_mark_eV": -8.3, "upper_mark_eV": -3.7}, "Sn 5p": {"electrons_per_atom": 0.9, "centre_eV": -5.11, "lower_mark_eV": -6.9, "upper_mark_eV": -2.2}, "B 2p": {"electrons_per_atom": 1.0, "centre_eV": -4.94, "lower_mark_eV": -6.7, "upper_mark_eV": -2.2}, "O 2p": {"electrons_per_atom": 5.0, "centre_eV": -3.32, "lower_mark_eV": -6.6, "upper_mark_eV": -0.7}}, "shares_within_0.3_eV_of_the_valence_band_top_percent": {"O 2p": 80, "Ni 3d": 17, "the rest": 2}, "shares_within_0.3_eV_of_the_conduction_band_bottom_percent": {"Ni 3d": 44, "Sn 5s": 22, "O 2p": 10, "B 2p": 2, "Sn 5p": 1, "the rest": 21}, "shares_of_the_highest_filled_state_percent": {"O 2p": 81, "Ni 3d": 16, "the rest": 2}, "shares_of_the_lowest_empty_state_percent": {"Sn 5s": 38, "O 2p": 13, "B 2p": 1, "the rest": 48}, "other_spins_edge_below_the_valence_band_top_eV": 0.33, "other_spins_edge_above_the_conduction_band_bottom_eV": 0.08, "top_and_bottom_have_opposite_spins": false}, "ground_state": {"method": "r²SCAN+U", "program": "our DFT code", "energy_above_hull_meV_per_atom": 0, "magnetic_order": "ferromagnetic", "kind_of_order_is_decided_in_this_method": false}, "notes_on_the_results": {"notes": ["The remaining notes are on the crystal's structure and ground state.", "The magnetic order is undecided, since the lowest states are too close to rank with confidence.", "The gap depends on the order: in r²SCAN+U and on the same k-points, another state, with opposed spins and no net moment, has a gap that is 0.15 eV wider."]}, "run_times": {"this_property": ["Our DFT code, r²SCAN+U single point with density of states (10 atoms, 7×7×7 k-mesh, 14×14×14 k-mesh for the density of states, spin-polarised): 27 s on 16 vCPUs (AMD EPYC)."]}}